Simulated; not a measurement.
{"formula": "MgGa3", "space_group": "Pm-3m", "property": "orbital make-up of the electronic states", "method": {"name": "r²SCAN, with Löwdin's projections of the states", "program": "our DFT code", "known_error": "In our tests on 61 crystals, our DFT code and VASP agreed within 0.05 eV on a centre and 1 point on a share nine times in ten, but another choice of orbitals often changes a share by 10 to 60% of itself, and typically moves a centre by 0.1 eV, or by 0.3 for an early metal's d and 0.7 for a metal's p."}, "notes": ["Our DFT code projects the states on free atoms' orbitals, made orthogonal by Löwdin's method, and our own script averages over energy, so counts and shares are approximate.", "A shell's centre is the mean energy of the middle 80% of its filled states, over all its element's atoms, and its marks are the means around their 10% and 90% points. Its count includes its share of the bonds, so a formally empty shell has one too.", "Energies are from the Fermi level, and states are counted down to −17 eV. A shell may have gaps between its marks, so its centre is a mean and needn't be a level. Weight in a distant band can pull a mark far out, and the centre too.", "Densities of states are of both spins, and are converged to about 5%, except beside narrow peaks and in dips. Those at the Fermi level are averaged over about 0.1 eV, so beside a steep edge they take in its tail.", "The rest of the states lies in shells that aren't named, such as most elements' outer s, or in no orbital, as between the atoms. Most metals' empty p shells aren't projected on, so their neighbours' counts and shares take in part of that weight."], "structure": {"cell": {"a": 4.144}, "sites": [["Mg", "1a", 0, 0, 0], ["Ga", "3c", 0, 0.5, 0.5]], "relaxed_in": "r²SCAN", "starting_structure": "a calculated one from the Materials Project"}, "values": {"filled_shells": {"Ga 4s": {"electrons_per_atom": 1.3, "centre_eV": -5.71, "lower_mark_eV": -9.9, "upper_mark_eV": -1.2}, "Ga 4p": {"electrons_per_atom": 2.2, "centre_eV": -3.97, "lower_mark_eV": -8.7, "upper_mark_eV": -0.8}}, "states_at_the_fermi_level_per_eV_per_atom": 0.3, "mean_states_per_eV_per_atom_in_ranges_from_the_fermi_level": {"−1.5 to 0 eV": 0.33, "−0.3 to 0 eV": 0.27, "0 to 0.3 eV": 0.34, "0 to 1.5 eV": 0.36}, "shares_at_the_fermi_level_percent": {"Ga 4p": 63, "Ga 4s": 25, "the rest": 12}, "states_at_the_fermi_level_per_eV_per_atom_of_its_element": {"Ga 4s": 0.1, "Ga 4p": 0.25}}, "ground_state": {"method": "r²SCAN", "program": "our DFT code", "energy_above_hull_meV_per_atom": 78, "magnetic_order": "none"}, "notes_on_the_results": {"notes": ["Within 1.5 eV of the Fermi level the density of states, per eV and atom and averaged over about 0.1 eV, is highest (0.40) at +0.70 eV. Within 1.5 eV of the Fermi level it is lowest (0.27) at −0.10 eV."]}, "run_times": {"this_property": ["Our DFT code, r²SCAN single point with density of states (4 atoms, 9×9×9 k-mesh, 16×16×16 k-mesh for the density of states): 8 s on 4 vCPUs (AMD EPYC)."]}}